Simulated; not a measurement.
{"material": "MoNiP8", "space_group": "P-31c (163)", "method": "Plane-wave PAW DFT in our DFT code, on a perfect, fully ordered crystal, which may really be disordered, or stable only at another pressure or temperature. The main method, r²SCAN, relaxed it at 0 K within its space group, and searched its primitive cell for a lower electronic or magnetic state. Its Fermi surface is in r²SCAN, PBEsol, LAK (the meta-GGA of Lebeda, Aschebrock and Kümmel), HSE06 and r²SCAN with spin–orbit coupling, all from that structure and any moments, with no further search. Spin–orbit coupling is left out unless it's named. The interpolated bands were cut into sheets at a row of energies, for a thermal mean at 295 K, and Chambers's formula was summed over the electrons' semiclassical orbits on them, without magnetic breakdown. Except in any section on phonons, the scattering isn't calculated. Every state is assumed to have either the same mean free path λ or the same relaxation time, whose size then cancels from the weak-field Hall coefficient. In r²SCAN with spin–orbit coupling the sheets are the program's coarser ones, since the run with the usual ones failed. The Hall tensors for assumed scattering in r²SCAN, PBEsol, LAK, HSE06 and r²SCAN with spin–orbit coupling, at 295 K, and any bands' parts of them, come instead from further runs, in which our own code summed the weak-field limit of Chambers's formula over the sheets' triangles, with no orbits. Those sheets were cut at the usual accuracy.", "definitions": "The Hall tensor R is that of E = (R B) × J, and is negative for electrons. Its mean is a third of its trace. The Hall density is 1/|eR|, from that mean, and counts the carriers only for a single round pocket. ρλ is the resistivity times an equal path, and its mean is that of the mean conductivity. The Hall mobility is the size of the mean R over the mean resistivity, so in an anisotropic metal it mixes directions. It's left out where the anisotropy is extreme, or puts it above the mobility for every choice of axes. The ballistic conductance is per area of the named plane. x lies along a, y in the plane of a and b, and z at right angles to both.", "tests": "Our tests, as shares of a Hall tensor's largest component (or of 0.5e-10 m³/C, if that is more), for assumed scattering: in the main method, finer meshes and sheets moved about 4,000 metals' tensors at 0 K by a median 0.3%, about one in 100 by over 10%, and the worst by 56%. Our own sum over the triangles stands in for the orbits where the usual sheets failed, where ρλ differs over tenfold between directions, or where the tensors at 0 and 295 K lie very far apart. In PBEsol, VASP with BoltzTraP2 repeated 131 cells of up to 8 atoms within a median 2.5% for equal paths and 5% for equal times, though a tenth were over about 20% off, and the worst 73%. The finer settings moved the mean transverse magnetoresistance at 100 T nm by a median 0.3% of itself and up to 20%, where it's over 0.001%. HSE06's k-mesh is twice as coarse as the others', and neither it nor the phonons' meshes were tested.", "lab_check": "Our Hall coefficients missed their lab check, which was fixed beforehand for equal paths. In 15 nonmagnetic compounds at room temperature, two of them silicides and none an aluminide, the main method's differed from the measured ones by a median 59%, with one sign wrong, and 5 of 14 elements' signs were wrong too. For equal times the compounds' differed by 57%, with no sign wrong. With the phonons' own scattering they differed by 39%, with no sign wrong, in the 14 that gave a value. Most of the measurements are of films or were read off figures, and three doubtful ones were left out. Other studies of three of our worst misses, which we looked for only afterwards, differ from those used by up to tenfold and lie nearer to ours, so these figures may overstate our errors up to twofold.", "doubts": ["Some of these results are doubtful; see the notes after them."], "with_the_phonons'_scattering": "Its phonons weren't calculated, so its stability is unchecked too.", "Hall_coefficient_at_295_K_for_assumed_scattering_1e-10_m3_C": {"r²SCAN": {"equal_mean_free_paths": {"field along a": 6.17, "field along c": 15.1, "mean": 9.14}, "equal_relaxation_times": {"field along a": -26.0, "field along c": -34.8, "mean": -28.9}}, "PBEsol": {"equal_mean_free_paths": {"field along a": -16.5, "field along c": -11.3, "mean": -14.8}, "equal_relaxation_times": {"field along a": -29.5, "field along c": -26.6, "mean": -28.6}}, "LAK": {"equal_mean_free_paths": {"field along a": 10.5, "field along c": 83.0, "mean": 34.7}, "equal_relaxation_times": {"field along a": -40.9, "field along c": -17.3, "mean": -33.1}}, "HSE06": {"equal_mean_free_paths": {"field along a": 33.5, "field along c": 134.0, "mean": 67.1}, "equal_relaxation_times": {"field along a": -11.8, "field along c": 85.3, "mean": 20.6}}, "r²SCAN with spin–orbit coupling": {"equal_mean_free_paths": {"field along a": 6.07, "field along c": 16.4, "mean": 9.52}, "equal_relaxation_times": {"field along a": -26.0, "field along c": -34.1, "mean": -28.7}}}, "its_mean_for_equal_paths": {"sign": "The methods disagree on its sign.", "range_across_methods_1e-10_m3_C": 81.9, "as_percent_of_their_mean_size": 300.0, "equal_times_give_the_opposite_sign_in": ["r²SCAN", "LAK", "r²SCAN with spin–orbit coupling"]}, "from_that_mean": {"PBEsol": {"sign": "as of electrons", "Hall_density_1e22_per_cm3": 0.423, "Hall_density_per_atom": 0.0624, "Hall_mobility_for_each_nm_of_path_cm2_V_s": 2.36}, "HSE06": {"sign": "as of holes", "Hall_density_1e22_per_cm3": 0.093, "Hall_density_per_atom": 0.0137, "Hall_mobility_for_each_nm_of_path_cm2_V_s": 3.13}}, "by_band_in_r²SCAN_for_equal_paths": {"about": "The bands near the Fermi level, upwards in energy, but for those with next to no part. Two that a screw axis sticks together on a face of the zone count as one.", "bands": [{"percent_of_the_conductivity": 0.2, "part_of_the_mean_Hall_coefficient_1e-10_m3_C": 0.929}, {"percent_of_the_conductivity": 48.3, "part_of_the_mean_Hall_coefficient_1e-10_m3_C": 55.5}, {"percent_of_the_conductivity": 49.5, "part_of_the_mean_Hall_coefficient_1e-10_m3_C": -41.0}, {"percent_of_the_conductivity": 2.0, "part_of_the_mean_Hall_coefficient_1e-10_m3_C": -6.21}]}, "magnetoresistance": {"about": "The rise of the resistivity in a field, in % and to no finer than 0.001, for equal paths. It depends only on the field times the path. A mean is over fields and currents along x, y and z. These values have no lab check.", "transverse_mean": {"r²SCAN": {"100 T nm": 5.6, "1000 T nm": 140.0}, "PBEsol": {"100 T nm": 3.8, "1000 T nm": 100.0}, "LAK": {"100 T nm": 8.2, "1000 T nm": 210.0}, "HSE06": {"100 T nm": 12.0, "1000 T nm": 410.0}, "r²SCAN with spin–orbit coupling": {"100 T nm": 5.4, "1000 T nm": 140.0}}, "longitudinal_mean": {"r²SCAN": {"100 T nm": 3.0, "1000 T nm": 44.0}, "PBEsol": {"100 T nm": 1.6, "1000 T nm": 28.0}, "LAK": {"100 T nm": 4.8, "1000 T nm": 58.0}, "HSE06": {"100 T nm": 7.6, "1000 T nm": 83.0}, "r²SCAN with spin–orbit coupling": {"100 T nm": 2.8, "1000 T nm": 43.0}}, "in_r²SCAN_at_100_T_nm": {"field along x": {"current along x": 3.5, "current along y": 7.1, "current along z": 6.1}, "field along y": {"current along x": 7.1, "current along y": 3.4, "current along z": 6.0}, "field along z": {"current along x": 3.7, "current along y": 3.7, "current along z": 2.1}}}, "Fermi_surface": {"r²SCAN": {"rho_lambda_1e-16_ohm_m2": {"along a": 102.0, "along c": 59.5, "mean": 82.5}, "mean_speed_1e5_m_s": 3.19, "ballistic_conductance_1e15_S_m2": {"(0001)": 0.111, "(10-10)": 0.0779, "(11-20)": 0.0799, "(10-11)": 0.0895}}, "PBEsol": {"rho_lambda_1e-16_ohm_m2": {"along a": 66.3, "along c": 56.0, "mean": 62.5}, "mean_speed_1e5_m_s": 2.84, "ballistic_conductance_1e15_S_m2": {"(0001)": 0.127, "(10-10)": 0.113, "(11-20)": 0.115, "(10-11)": 0.12}}, "LAK": {"rho_lambda_1e-16_ohm_m2": {"along a": 182.0, "along c": 82.7, "mean": 130.0}, "mean_speed_1e5_m_s": 3.4, "ballistic_conductance_1e15_S_m2": {"(0001)": 0.0771, "(10-10)": 0.0468, "(11-20)": 0.0475, "(10-11)": 0.0562}}, "HSE06": {"rho_lambda_1e-16_ohm_m2": {"along a": 340.0, "along c": 123.0, "mean": 214.0}, "mean_speed_1e5_m_s": 4.43, "ballistic_conductance_1e15_S_m2": {"(0001)": 0.0509, "(10-10)": 0.027, "(11-20)": 0.0271, "(10-11)": 0.0336}}, "r²SCAN with spin–orbit coupling": {"rho_lambda_1e-16_ohm_m2": {"along a": 103.0, "along c": 60.0, "mean": 83.0}, "mean_speed_1e5_m_s": 3.17, "ballistic_conductance_1e15_S_m2": {"(0001)": 0.11, "(10-10)": 0.0777, "(11-20)": 0.0796, "(10-11)": 0.089}}}, "at_0_K": {"Hall_coefficient_1e-10_m3_C": {"r²SCAN": {"equal_mean_free_paths": {"field along a": 52.0, "field along c": 44.7, "mean": 49.6}, "equal_relaxation_times": {"field along a": -12.7, "field along c": -21.7, "mean": -15.7}}, "PBEsol": {"equal_mean_free_paths": {"field along a": -27.5, "field along c": -14.8, "mean": -23.3}, "equal_relaxation_times": {"field along a": -37.6, "field along c": -33.9, "mean": -36.4}}, "LAK": {"equal_mean_free_paths": {"field along a": 70.9, "field along c": 253.0, "mean": 131.0}, "equal_relaxation_times": {"field along a": -34.9, "field along c": 46.1, "mean": -7.89}}, "HSE06": {"equal_mean_free_paths": {"field along a": 46.3, "field along c": 231.0, "mean": 108.0}, "equal_relaxation_times": {"field along a": -25.6, "field along c": 209.0, "mean": 52.5}}, "r²SCAN with spin–orbit coupling": {"equal_mean_free_paths": {"field along a": 52.4, "field along c": 47.9, "mean": 50.9}, "equal_relaxation_times": {"field along a": -13.0, "field along c": -18.4, "mean": -14.8}}}, "largest_change_of_a_component_with_finer_meshes_and_sheets_in_r²SCAN": {"equal_mean_free_paths": {"1e-10_m3_C": 0.16, "percent_of_the_largest_component": 0.3}, "equal_relaxation_times": {"1e-10_m3_C": 0.2, "percent_of_the_largest_component": 0.9}}}, "copper_calculated_likewise": {"Hall_coefficient_at_295_K_1e-10_m3_C": {"with_the_phonons'_scattering": {"r²SCAN": -0.399, "PBEsol": -0.389, "RPBE": -0.477}, "equal_mean_free_paths": {"r²SCAN": -0.357, "PBEsol": -0.358, "LAK": -0.35, "HSE06": -0.375}, "equal_relaxation_times": {"r²SCAN": -0.452, "PBEsol": -0.453, "LAK": -0.444, "HSE06": -0.472}}, "transverse_magnetoresistance_at_100_T_nm_percent": {"r²SCAN": 0.027, "PBEsol": 0.027, "LAK": 0.027, "HSE06": 0.028}}, "structure_in_r²SCAN": {"conventional_cell": {"lengths_A": [6.2388, 6.2388, 8.7543], "angles_deg": [90.0, 90.0, 120.0]}, "primitive_vectors_A": [[6.2388, 0.0, 0.0], [-3.1194, 5.4029, 0.0], [0.0, 0.0, 8.7543]], "fractional_sites": [["Mo", 0.3333, 0.6667, 0.25], ["Mo", 0.6667, 0.3333, 0.75], ["Ni", 0.0, 0.0, 0.0], ["Ni", 0.0, 0.0, 0.5], ["P", 0.3333, 0.6667, 0.5372], ["P", 0.3333, 0.6667, 0.9628], ["P", 0.6667, 0.3333, 0.4628], ["P", 0.6667, 0.3333, 0.0372], ["P", 0.0459, 0.3204, 0.6531], ["P", 0.6796, 0.7255, 0.6531], ["P", 0.2745, 0.9541, 0.6531], ["P", 0.6796, 0.9541, 0.8469], ["P", 0.2745, 0.3204, 0.8469], ["P", 0.0459, 0.7255, 0.8469], ["P", 0.9541, 0.6796, 0.3469], ["P", 0.3204, 0.2745, 0.3469], ["P", 0.7255, 0.0459, 0.3469], ["P", 0.3204, 0.0459, 0.1531], ["P", 0.7255, 0.6796, 0.1531], ["P", 0.9541, 0.2745, 0.1531]]}, "notes_on_the_results": {"doubts": ["In HSE06 its Fermi surface is small, so a slight shift of its bands or slight doping could change these values greatly.", "In HSE06 the program found a gap on its coarse mesh, and warned that it may be false.", "The mean Hall coefficient's sign depends on the scattering: r²SCAN's for equal paths is the opposite of that for equal times, and so may be wrong.", "In r²SCAN its bands' parts of the mean Hall coefficient for equal paths nearly cancel, so unequal scattering could change even its sign."]}, "run_times": ["r²SCAN relaxation of the crystal, with a search for lower electronic states, in our DFT code (20 atoms): 297 s on 32 vCPUs (AMD EPYC 9755).", "r²SCAN Fermi sheets at 295 K, with their orbits in a magnetic field, in our DFT code (20 atoms): 396 s on 16 vCPUs (AMD EPYC).", "r²SCAN Fermi sheets at 0 K, with their orbits in a magnetic field, in our DFT code, 2 runs (20 atoms): 52 to 181 s each on 16 vCPUs (Intel Xeon).", "PBEsol Fermi sheets at 295 K, with their orbits in a magnetic field, in our DFT code (20 atoms): 473 s on 16 vCPUs (Intel Xeon).", "PBEsol Fermi sheets at 0 K, with their orbits in a magnetic field, in our DFT code (20 atoms): 70 s on 16 vCPUs (Intel Xeon).", "LAK Fermi sheets at 295 K, with their orbits in a magnetic field, in our DFT code (20 atoms): 371 s on 16 vCPUs (AMD EPYC 9755).", "LAK Fermi sheets at 0 K, with their orbits in a magnetic field, in our DFT code (20 atoms): 60 s on 16 vCPUs (Intel Xeon).", "HSE06 Fermi sheets at 295 K, with their orbits in a magnetic field, in our DFT code (20 atoms): 280 s on 16 vCPUs (AMD EPYC).", "HSE06 Fermi sheets at 0 K, with their orbits in a magnetic field, in our DFT code (20 atoms): 95 s on 16 vCPUs (AMD EPYC).", "r²SCAN with spin–orbit coupling Fermi sheets at 295 K, with their orbits in a magnetic field, in our DFT code, in which at least one calculation stopped for want of memory: 449 s on 16 vCPUs (AMD EPYC).", "r²SCAN with spin–orbit coupling Fermi sheets at 295 K, with their orbits in a magnetic field, in our DFT code (20 atoms): 191 s on 16 vCPUs (Intel Xeon).", "r²SCAN with spin–orbit coupling Fermi sheets at 0 K, with their orbits in a magnetic field, in our DFT code (20 atoms): 157 s on 16 vCPUs (AMD EPYC 9755).", "r²SCAN Fermi sheets at 295 K, for the sum over their triangles, in our DFT code (20 atoms): 582 s on 16 vCPUs (Intel Xeon).", "PBEsol Fermi sheets at 295 K, for the sum over their triangles, in our DFT code (20 atoms): 451 s on 16 vCPUs (Intel Xeon).", "LAK Fermi sheets at 295 K, for the sum over their triangles, in our DFT code (20 atoms): 289 s on 16 vCPUs (AMD EPYC).", "HSE06 Fermi sheets at 295 K, for the sum over their triangles, in our DFT code (20 atoms): 424 s on 16 vCPUs (AMD EPYC).", "r²SCAN with spin–orbit coupling Fermi sheets at 295 K, for the sum over their triangles, in our DFT code (20 atoms): 1,043 s on 16 vCPUs (AMD EPYC)."]}